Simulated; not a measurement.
{"formula": "Ti13Te24", "space_group": "P-1", "property": "band gap", "method": {"name": "HSE06, without phonons or spin–orbit coupling", "program": "dft", "known_error": "In our tests HSE06 closed several narrow gaps, of up to 0.3 eV, and an optical one of 0.75 eV. A zero can also be false where the real crystal has a lower symmetry."}, "notes": ["The calculation keeps the crystal's symmetry, so it could miss a gap that needs orbitals or charges to order, or atoms to pair."], "values": {"band_gap_eV": 0.0, "band_gap_with_spin_orbit_eV": null}, "structure": {"cell": {"a": 10.04, "b": 10.041, "c": 11.442, "alpha": 67.71, "beta": 67.64, "gamma": 82.22}, "sites": [["Ti", "1a", 0, 0, 0], ["Ti", "1c", 0, 0.5, 0], ["Ti", "1d", 0.5, 0, 0], ["Ti", "2i", 0.0015, 0.4997, 0.6616], ["Ti", "2i", 0.2382, 0.2391, 0.8402], ["Ti", "2i", 0.2444, 0.2572, 0.1692], ["Ti", "2i", 0.2455, 0.2537, 0.4983], ["Ti", "2i", 0.4933, 0.0053, 0.3325], ["Te", "2i", 0.0485, 0.7085, 0.7465], ["Te", "2i", 0.0499, 0.7129, 0.4131], ["Te", "2i", 0.0577, 0.7093, 0.0784], ["Te", "2i", 0.2034, 0.0319, 0.0956], ["Te", "2i", 0.2017, 0.039, 0.4192], ["Te", "2i", 0.2047, 0.0297, 0.7485], ["Te", "2i", 0.2937, 0.4571, 0.5855], ["Te", "2i", 0.2939, 0.4569, 0.9128], ["Te", "2i", 0.2957, 0.4638, 0.2486], ["Te", "2i", 0.4591, 0.7864, 0.9194], ["Te", "2i", 0.4603, 0.7882, 0.5813], ["Te", "2i", 0.4626, 0.7889, 0.2505]], "relaxed_in": "r²SCAN+rVV10", "starting_structure": "a guess, made by putting other elements into another crystal's structure, and relaxing or resizing it with learned potentials"}, "ground_state": {"method": "r²SCAN+rVV10", "program": "dft", "energy_above_hull_meV_per_atom": 5, "band_gap_eV": 0.0, "band_gap_with_spin_orbit_eV": 0.0, "magnetic_order": "none"}, "notes_on_the_results": {"notes": ["HSE06 with spin–orbit coupling wasn't run, since so plain a metal would have no gap with it either."]}, "run_times": {"this_property": ["HSE06 single point with band energies (37 atoms, 8 k-points, bands at 13 k-points): 2.1 min on 32 vCPUs (AMD EPYC).", "HSE06 single point (37 atoms, 8 k-points): 49 s on 32 vCPUs (AMD EPYC).", "Together these used 92 vCPU-minutes."]}}